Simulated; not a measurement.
{"series": "Core levels of the products of the adsorption of SiH2 on the metals, nitrides and oxides that meet in selective deposition", "what_changes": "the surface", "about": "These values are gathered from the members' own records, and the series may have further members that aren't given here. A pair of members is compared in the methods that have both. The methods disagree on it if two put it in opposite orders, each by more than any stated margin, and it's otherwise too close to tell if one is within that margin. Signs are counted likewise. A percentage is null where the mean size is within the margin. Agreement between methods doesn't show that they're right.", "quantities": [{"quantity": "Si 2p3/2 binding energy from the Fermi level, in eV", "methods_and_checks": ["Plane-wave PAW DFT in VASP 6.6.1, as the difference of total energies with and without a core hole, corrected on a surface for the hole's periodic images. Each functional takes the same structure, which r²SCAN+rVV10 in our DFT code relaxed, mostly from a learned potential's proposal. Each element's binding energies are tied to one measured line, so the functionals' agreement on their size shows little, and it's their changes between members that test them. The runs have a frozen core, and on our test molecules r²SCAN's 2p shifts of Al, Si, P and S were on average 6 to 7% larger than all-electron PySCF's, by up to 0.6 eV, and some metals' were off by as large a share or more. A small shift whose initial- and final-state parts nearly cancel can be off by a larger one. A member with unlike atoms of an element gives the sort that its note names. Unless the quantity names an element, that atom can be of another element from one member to the next, as the one that binds comes first. Outside metals each face has its own zero, its vacuum level, so a change of binding energy between faces includes that of their potentials, and spectra wouldn't show it as it stands. Members can differ in their site and coverage, and their own records have the known errors."], "members": [{"member": "bare Ru(0001)", "note": "2p3/2 of Si in SiH, bonded to H, and to 3 Ru of the surface; its sort is unchecked against measurements", "r²SCAN": 98.76, "RPBE": 98.84, "PBEsol": 98.95}, {"member": "bare Mo(110)", "note": "2p3/2 of Si in SiH, bonded to H, and to 4 Mo of the surface; its sort is unchecked against measurements", "r²SCAN": 98.63, "RPBE": 98.74, "PBEsol": 98.86}, {"member": "bare W(110)", "note": "2p3/2 of Si, bonded to 4 W of the surface; its sort is unchecked against measurements", "r²SCAN": 98.11, "RPBE": 98.24, "PBEsol": 98.44}], "agreement": {"margin": 0.1, "all methods": {"on_each_member's_sign": {"agree": 3, "disagree": 0}, "on_each_pair's_order": {"agree": 2, "disagree": 0, "too_close_to_tell": 1}}, "RPBE against r²SCAN": {"on_each_member's_sign": {"agree": 3, "disagree": 0}, "on_each_pair's_order": {"agree": 2, "disagree": 0, "too_close_to_tell": 1}, "mean_difference": 0.107, "mean_absolute_difference_as_percent_of_the_mean_size": 0.1, "mean_absolute_difference_in_changes_between_members_as_percent_of_their_mean_size": 7.7}, "PBEsol against r²SCAN": {"on_each_member's_sign": {"agree": 3, "disagree": 0}, "on_each_pair's_order": {"agree": 2, "disagree": 0, "too_close_to_tell": 1}, "mean_difference": 0.25, "mean_absolute_difference_as_percent_of_the_mean_size": 0.3, "mean_absolute_difference_in_changes_between_members_as_percent_of_their_mean_size": 21.5}}}, {"quantity": "shift from free SiH2's Si bonded to 2 H, in eV", "methods_and_checks": ["Plane-wave PAW DFT in VASP 6.6.1, as the difference of total energies with and without a core hole, corrected on a surface for the hole's periodic images. Each functional takes the same structure, which r²SCAN+rVV10 in our DFT code relaxed, mostly from a learned potential's proposal. Each element's binding energies are tied to one measured line, so the functionals' agreement on their size shows little, and it's their changes between members that test them. The runs have a frozen core, and on our test molecules r²SCAN's 2p shifts of Al, Si, P and S were on average 6 to 7% larger than all-electron PySCF's, by up to 0.6 eV, and some metals' were off by as large a share or more. A small shift whose initial- and final-state parts nearly cancel can be off by a larger one. A member with unlike atoms of an element gives the sort that its note names. Unless the quantity names an element, that atom can be of another element from one member to the next, as the one that binds comes first. Outside metals each face has its own zero, its vacuum level, so a change of binding energy between faces includes that of their potentials, and spectra wouldn't show it as it stands. Members can differ in their site and coverage, and their own records have the known errors."], "members": [{"member": "bare Ru(0001)", "note": "2p3/2 of Si in SiH, bonded to H, and to 3 Ru of the surface; counted from free SiH2's Si bonded to 2 H; its sort is unchecked against measurements", "r²SCAN": -4.48, "RPBE": -4.59, "PBEsol": -4.29}, {"member": "bare Mo(110)", "note": "2p3/2 of Si in SiH, bonded to H, and to 4 Mo of the surface; counted from free SiH2's Si bonded to 2 H; its sort is unchecked against measurements", "r²SCAN": -5.02, "RPBE": -5.11, "PBEsol": -4.82}, {"member": "bare W(110)", "note": "2p3/2 of Si, bonded to 4 W of the surface; counted from free SiH2's Si bonded to 2 H; its sort is unchecked against measurements", "r²SCAN": -5.26, "RPBE": -5.37, "PBEsol": -5.06}, {"member": "Si(100)-(2×1), with one H on each dimer atom", "note": "2p3/2 of Si in SiH2, bonded to 2 H, and to 2 Si of the surface; counted from free SiH2's Si bonded to 2 H; its sort is unchecked against measurements", "r²SCAN": -3.84, "HSE06": -3.83, "PBEsol": -3.93}, {"member": "amorphous SiO₂ with 4.1 OH per nm²", "note": "2p3/2 of Si in SiH2, bonded to 2 H, and to O and Si of the surface; counted from free SiH2's Si bonded to 2 H; its sort is unchecked against measurements", "r²SCAN": -1.22, "HSE06": -1.16, "PBEsol": -1.42}, {"member": "α-cristobalite SiO₂(101) with 4.9 single silanols per nm²", "note": "2p3/2 of Si in SiH2, bonded to 2 H, and to O and Si of the surface; counted from free SiH2's Si bonded to 2 H; its sort is unchecked against measurements", "r²SCAN": -1.5, "HSE06": -1.46, "PBEsol": -1.68}, {"member": "α-cristobalite SiO₂(101) with 2.4 OSiMe₃ and 2.4 OH per nm²", "note": "2p3/2 of Si in SiH2, bonded to 2 H, and to C and Si of the surface; counted from free SiH2's Si bonded to 2 H; its sort is unchecked against measurements", "r²SCAN": -3.52, "HSE06": -3.51, "PBEsol": -3.66}], "agreement": {"margin": 0.1, "all methods": {"on_each_member's_sign": {"agree": 7, "disagree": 0}, "on_each_pair's_order": {"agree": 21, "disagree": 0}}, "PBEsol against r²SCAN": {"on_each_member's_sign": {"agree": 7, "disagree": 0}, "on_each_pair's_order": {"agree": 21, "disagree": 0}, "mean_difference": -0.00286, "mean_absolute_difference_as_percent_of_the_mean_size": 4.8, "mean_absolute_difference_in_changes_between_members_as_percent_of_their_mean_size": 11.4}, "HSE06 against r²SCAN": {"on_each_member's_sign": {"agree": 4, "disagree": 0}, "on_each_pair's_order": {"agree": 6, "disagree": 0}, "mean_difference": 0.03, "mean_absolute_difference_as_percent_of_the_mean_size": 1.2, "mean_absolute_difference_in_changes_between_members_as_percent_of_their_mean_size": 1.8}, "RPBE against r²SCAN": {"on_each_member's_sign": {"agree": 3, "disagree": 0}, "on_each_pair's_order": {"agree": 3, "disagree": 0}, "mean_difference": -0.103, "mean_absolute_difference_as_percent_of_the_mean_size": 2.1, "mean_absolute_difference_in_changes_between_members_as_percent_of_their_mean_size": 2.6}}}, {"quantity": "shift from the substrate's own line, of a surface atom that the species has changed, in eV", "methods_and_checks": ["Plane-wave PAW DFT in VASP 6.6.1, as the difference of total energies with and without a core hole, corrected on a surface for the hole's periodic images. Each functional takes the same structure, which r²SCAN+rVV10 in our DFT code relaxed, mostly from a learned potential's proposal. Each element's binding energies are tied to one measured line, so the functionals' agreement on their size shows little, and it's their changes between members that test them. The runs have a frozen core, and on our test molecules r²SCAN's 2p shifts of Al, Si, P and S were on average 6 to 7% larger than all-electron PySCF's, by up to 0.6 eV, and some metals' were off by as large a share or more. A small shift whose initial- and final-state parts nearly cancel can be off by a larger one. A member with unlike atoms of an element gives the sort that its note names. Unless the quantity names an element, that atom can be of another element from one member to the next, as the one that binds comes first. Outside metals each face has its own zero, its vacuum level, so a change of binding energy between faces includes that of their potentials, and spectra wouldn't show it as it stands. Members can differ in their site and coverage, and their own records have the known errors."], "members": [{"member": "bare Ru(0001)", "note": "3d5/2 of surface Ru bonded to 9 Ru, and to Si of the species; its sort is unchecked against measurements", "r²SCAN": -0.4, "RPBE": -0.39, "PBEsol": -0.39}, {"member": "bare Mo(110)", "note": "3d5/2 of surface Mo bonded to 10 Mo, and to Si of the species; its sort is unchecked against measurements", "r²SCAN": -0.31, "RPBE": -0.31, "PBEsol": -0.32}, {"member": "bare W(110)", "note": "4f7/2 of surface W bonded to 10 W, and to Si of the species; its sort is unchecked against measurements", "r²SCAN": -0.34, "RPBE": -0.34, "PBEsol": -0.34}, {"member": "Si(100)-(2×1), with one H on each dimer atom", "note": "2p3/2 of surface Si bonded to H and 2 Si, and to Si of the species; its sort is unchecked against measurements", "r²SCAN": 0.28, "HSE06": 0.26, "PBEsol": 0.22}, {"member": "amorphous SiO₂ with 4.1 OH per nm²", "note": "2p3/2 of surface Si bonded to 3 O, and to Si of the species; its sort is unchecked against measurements", "r²SCAN": -0.83, "HSE06": -0.81, "PBEsol": -0.72}, {"member": "α-cristobalite SiO₂(101) with 4.9 single silanols per nm²", "note": "2p3/2 of surface Si bonded to 3 O, and to Si of the species; its sort is unchecked against measurements", "r²SCAN": -0.86, "HSE06": -0.83, "PBEsol": -0.77}, {"member": "α-cristobalite SiO₂(101) with 2.4 OSiMe₃ and 2.4 OH per nm²", "note": "2p3/2 of surface Si bonded to O and 2 C, and to Si of the species; its sort is unchecked against measurements", "r²SCAN": -2.37, "HSE06": -2.36, "PBEsol": -2.14}], "agreement": {"margin": 0.1, "all methods": {"on_each_member's_sign": {"agree": 7, "disagree": 0}, "on_each_pair's_order": {"agree": 17, "disagree": 0, "too_close_to_tell": 4}}, "PBEsol against r²SCAN": {"on_each_member's_sign": {"agree": 7, "disagree": 0}, "on_each_pair's_order": {"agree": 17, "disagree": 0, "too_close_to_tell": 4}, "mean_difference": 0.0529, "mean_absolute_difference_as_percent_of_the_mean_size": 9.5, "mean_absolute_difference_in_changes_between_members_as_percent_of_their_mean_size": 12.6}, "HSE06 against r²SCAN": {"on_each_member's_sign": {"agree": 4, "disagree": 0}, "on_each_pair's_order": {"agree": 5, "disagree": 0, "too_close_to_tell": 1}, "mean_difference": 0.01, "mean_absolute_difference_as_percent_of_the_mean_size": 1.8, "mean_absolute_difference_in_changes_between_members_as_percent_of_their_mean_size": 2.0}, "RPBE against r²SCAN": {"on_each_member's_sign": {"agree": 3, "disagree": 0}, "on_each_pair's_order": {"agree": 0, "disagree": 0, "too_close_to_tell": 3}, "mean_difference": 0.00333, "mean_absolute_difference_as_percent_of_the_mean_size": 1.0, "mean_absolute_difference_in_changes_between_members_as_percent_of_their_mean_size": null}}}, {"quantity": "Si 2p3/2 binding energy from the clean face's vacuum level, in eV", "methods_and_checks": ["Plane-wave PAW DFT in VASP 6.6.1, as the difference of total energies with and without a core hole, corrected on a surface for the hole's periodic images. Each functional takes the same structure, which r²SCAN+rVV10 in our DFT code relaxed, mostly from a learned potential's proposal. Each element's binding energies are tied to one measured line, so the functionals' agreement on their size shows little, and it's their changes between members that test them. The runs have a frozen core, and on our test molecules r²SCAN's 2p shifts of Al, Si, P and S were on average 6 to 7% larger than all-electron PySCF's, by up to 0.6 eV, and some metals' were off by as large a share or more. A small shift whose initial- and final-state parts nearly cancel can be off by a larger one. A member with unlike atoms of an element gives the sort that its note names. Unless the quantity names an element, that atom can be of another element from one member to the next, as the one that binds comes first. Outside metals each face has its own zero, its vacuum level, so a change of binding energy between faces includes that of their potentials, and spectra wouldn't show it as it stands. Members can differ in their site and coverage, and their own records have the known errors."], "members": [{"member": "Si(100)-(2×1), with one H on each dimer atom", "note": "2p3/2 of Si in SiH2, bonded to 2 H, and to 2 Si of the surface; its sort is unchecked against measurements", "r²SCAN": 104.45, "HSE06": 104.47, "PBEsol": 104.49}, {"member": "amorphous SiO₂ with 4.1 OH per nm²", "note": "2p3/2 of Si in SiH2, bonded to 2 H, and to O and Si of the surface; its sort is unchecked against measurements", "r²SCAN": 107.07, "HSE06": 107.15, "PBEsol": 107.0}, {"member": "α-cristobalite SiO₂(101) with 4.9 single silanols per nm²", "note": "2p3/2 of Si in SiH2, bonded to 2 H, and to O and Si of the surface; its sort is unchecked against measurements", "r²SCAN": 106.78, "HSE06": 106.85, "PBEsol": 106.73}, {"member": "α-cristobalite SiO₂(101) with 2.4 OSiMe₃ and 2.4 OH per nm²", "note": "2p3/2 of Si in SiH2, bonded to 2 H, and to C and Si of the surface; its sort is unchecked against measurements", "r²SCAN": 104.77, "HSE06": 104.8, "PBEsol": 104.76}], "agreement": {"margin": 0.1, "all methods": {"on_each_member's_sign": {"agree": 4, "disagree": 0}, "on_each_pair's_order": {"agree": 6, "disagree": 0}}, "HSE06 against r²SCAN": {"on_each_member's_sign": {"agree": 4, "disagree": 0}, "on_each_pair's_order": {"agree": 6, "disagree": 0}, "mean_difference": 0.05, "mean_absolute_difference_as_percent_of_the_mean_size": 0.0, "mean_absolute_difference_in_changes_between_members_as_percent_of_their_mean_size": 2.2}, "PBEsol against r²SCAN": {"on_each_member's_sign": {"agree": 4, "disagree": 0}, "on_each_pair's_order": {"agree": 6, "disagree": 0}, "mean_difference": -0.0225, "mean_absolute_difference_as_percent_of_the_mean_size": 0.0, "mean_absolute_difference_in_changes_between_members_as_percent_of_their_mean_size": 3.7}}}]}